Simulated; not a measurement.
{"formula": "Ca2Pd2Sn", "space_group": "Immm", "property": "orbital make-up of the electronic states", "method": {"name": "r²SCAN, with Löwdin's projections of the states", "program": "our DFT code", "known_error": "In our tests on 61 crystals, our DFT code and VASP agreed within 0.05 eV on a centre and 1 point on a share nine times in ten, but another choice of orbitals often changes a share by 10 to 60% of itself, and typically moves a centre by 0.1 eV, or by 0.3 for an early metal's d and 0.7 for a metal's p."}, "notes": ["Our DFT code projects the states on free atoms' orbitals, made orthogonal by Löwdin's method, and our own script averages over energy, so counts and shares are approximate.", "A shell's centre is the mean energy of the middle 80% of its filled states, over all its element's atoms, and its marks are the means around their 10% and 90% points. Its count includes its share of the bonds, so a formally empty shell has one too.", "Energies are from the Fermi level, and states are counted down to −12 eV, or −17 for Sn 5s and Sn 5p. A shell may have gaps between its marks, so its centre is a mean and needn't be a level. Weight in a distant band can pull a mark far out, and the centre too.", "Densities of states are of both spins, and are converged to about 5%, except beside narrow peaks and in dips. Those at the Fermi level are averaged over about 0.1 eV, so beside a steep edge they take in its tail.", "The rest of the states lies in shells that aren't named, such as most elements' outer s, or in no orbital, as between the atoms. Most metals' empty p shells aren't projected on, so their neighbours' counts and shares take in part of that weight.", "The empty d shell of Ca is projected on for the shares, and not for the counts.", "The d shell of Ca is wide enough to take in part of the neighbours' states, so its weight at the Fermi level can be too high.", "These states are calculated without spin–orbit coupling, which would split Sn 5p."], "values": {"filled_shells": {"Pd 4d": {"electrons_per_atom": 9.5, "centre_eV": -2.97, "lower_mark_eV": -4.0, "upper_mark_eV": -1.8}, "Sn 5s": {"electrons_per_atom": 1.6, "centre_eV": -7.42, "lower_mark_eV": -8.4, "upper_mark_eV": -1.8}, "Sn 5p": {"electrons_per_atom": 3.5, "centre_eV": -2.38, "lower_mark_eV": -4.5, "upper_mark_eV": -0.3}}, "states_at_the_fermi_level_per_eV_per_atom": 0.46, "mean_states_per_eV_per_atom_in_ranges_from_the_fermi_level": {"−1.5 to 0 eV": 0.48, "−0.3 to 0 eV": 0.52, "0 to 0.3 eV": 0.38, "0 to 1.5 eV": 0.42}, "shares_at_the_fermi_level_percent": {"Sn 5p": 39, "Ca 3d": 25, "Pd 4d": 19, "Sn 5s": 1, "the rest": 16}, "states_at_the_fermi_level_per_eV_per_atom_of_its_element": {"Ca 3d": 0.29, "Pd 4d": 0.22, "Sn 5s": 0.031, "Sn 5p": 0.88}}, "structure": {"cell": {"a": 4.49, "b": 5.734, "c": 8.879}, "sites": [["Ca", "4i", 0, 0, 0.299], ["Pd", "4g", 0, 0.2629, 0], ["Sn", "2b", 0, 0.5, 0.5]], "relaxed_in": "r²SCAN", "starting_structure": "a calculated one from the Alexandria database"}, "ground_state": {"method": "r²SCAN", "program": "our DFT code", "energy_above_hull_meV_per_atom": 6, "magnetic_order": "none"}, "notes_on_the_results": {"notes": ["Within 1.5 eV of the Fermi level the density of states, per eV and atom and averaged over about 0.1 eV, is highest (0.63) at −0.30 eV. Within 1.5 eV of the Fermi level it is lowest (0.32) at +0.50 eV.", "The remaining notes are on the crystal's structure and ground state.", "The crystal lies 6 meV per atom above another structure of this formula, one from OQMD in space group C2/c."]}, "run_times": {"this_property": ["Our DFT code, r²SCAN single point with density of states, 2 runs (5 atoms, 9×9×9 k-mesh, 16×16×16 k-mesh for the density of states): 15 to 27 s each on 16 vCPUs.", "Of these, the runs added for the analysis of the shells (methods run: r²SCAN) used 7.2 vCPU-minutes.", "Of these, the runs added for the analysis of the Fermi level (methods run: r²SCAN) used 4.0 vCPU-minutes.", "A calculation may also rest on runs that weren't added for it."]}}